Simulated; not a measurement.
{"formula": "Ba2Se3", "space_group": "C2/m", "property": "lattice thermal conductivity", "of": {"temperature_K": 600}, "method": {"name": "the phonons' Boltzmann equation with three-phonon, four-phonon and isotope scattering, and wave-like tunnelling between branches, on forces from r²SCAN+rVV10", "program": "The DFT code, phono3py 4.13 and FourPhonon 1.3, with our own scripts for the force constants", "known_error": "In our tests near 300 K, some in PBEsol, crystals that were too anharmonic for this method or had imaginary modes came out at 0.3 to 4 times the measured value."}, "notes": ["An element's sites are numbered in the order in which the structure lists them.", "Wavevectors q are in the reciprocal axes of the conventional cell.", "The remaining notes are on the crystal's structure and ground state.", "The gap in r²SCAN+rVV10 is typically 20 to 30% too narrow, by our tests."], "caution": "Some of these results are doubtful; see the notes after them.", "structure": {"cell": {"a": 8.2, "b": 6.224, "c": 6.689, "beta": 100.14}, "sites": [["Ba", "4i", 0.3171, 1, 0.7666], ["Se", "2a", 0, 1, 0], ["Se", "4i", 0.287, 1, 0.2739]], "relaxed_in": "r²SCAN+rVV10", "starting_structure": "a calculated one from the Alexandria database"}, "values": {"conductivity_W_per_m_K": null}, "ground_state": {"method": "r²SCAN+rVV10", "program": "dft", "energy_above_hull_meV_per_atom": 70, "magnetic_order": "none"}, "notes_on_the_results": {"notes": ["The conductivity isn't settled, since at 600 K the calculated widths of its phonons are on average 46.2% of their frequencies, counting none as over 100%, and we trust this perturbation theory only up to 8%. Without four-phonon scattering, whose calculated rates are unsure once they are so high, the mean width would be 19.1%. The fitted force constants give no imaginary phonon.", "The solution itself came to 0.41 W/(m K), as a mean over directions. That and the figures below may be far off, and count as no values. In our tests, crystals that were too anharmonic mostly came out at 0.4 to 0.9 times their measured conductivities, but CuI at 4 times. The force constants were fitted to the forces in 218 randomly displaced supercells, with Born charges found by perturbation theory with r²SCAN.", "By direction, the solution came to 0.39 W/(m K) along a, 0.43 along b and 0.41 along c.", "The heat capacity is 1.23 MJ/(m³ K). In displacements as large as classical thermal motion's, the cubic forces are 30% of the harmonic ones. The strongest bonds set that figure, which says little of a loosely held atom. Over all the modes, most of which carry little heat, the phonons' widths are on average 46.2% of their frequencies, and would be 19.1% without four-phonon scattering. Four-phonon collisions make 50% of the scattering of those that carry the heat.", "Half of the heat is carried by phonons below 22 cm⁻¹, and nine tenths below 96, in a spectrum that reaches 184. Half is carried by free paths of over 7.6 nm, in modes that hold 0.33% of the heat capacity. Half is carried by phonons that are faster than 2.0 km/s, and half by those that live longer than 3.1 ps. These medians follow whichever modes still carry the heat, so more scattering can raise them.", "By frequency, in steps of 20 cm⁻¹ from zero, the shares of the heat are 45, 21, 6, 11, 8 and 4%, with 5% above 120. By branch, counted from the lowest at each wavevector, the first 6 carry 12, 43, 16, 4, 6 and 6%, and the other 9 together 13%.", "These are the 8 modes with the largest shares of the heat on this mesh of 2,574 wavevectors, each with its number of equivalent wavevectors, its frequency, speed and lifetime, and their joint share: branch 2 at q = (0, 1/13, 0), ×2, 9 cm⁻¹, 2.1 km/s, 110 ps, 7.3%; branch 2 at q = (0, 0, 1/11), ×2, 7 cm⁻¹, 2.0 km/s, 79 ps, 5.8%; branch 2 at q = (1/9, 0, −1/11), ×2, 12 cm⁻¹, 2.0 km/s, 68 ps, 4.6%; branch 3 at q = (0, 1/13, 1/11), ×4, 21 cm⁻¹, 3.5 km/s, 7.7 ps, 2.7%; branch 3 at q = (0, 1/13, 0), ×2, 17 cm⁻¹, 4.0 km/s, 10 ps, 2.5%; branch 3 at q = (1/9, 1/13, 0), ×4, 19 cm⁻¹, 3.5 km/s, 5.9 ps, 2.0%; branch 1 at q = (1/9, 0, 0), ×2, 4 cm⁻¹, 2.1 km/s, 25 ps, 2.0%; branch 2 at q = (1/9, 1/13, 1/11), ×4, 17 cm⁻¹, 3.7 km/s, 5.9 ps, 1.9%. The modes nearest Γ also stand for the longer waves that the mesh misses, so their shares, and those of the lowest frequencies, depend on the mesh. The four-phonon rates are sampled at random, so the lifetime and share of a mode that is scattered mostly that way can be far off.", "It would be 85% higher without four-phonon scattering, the same with one isotope of each element, and the same by relaxation times. Tunnelling between modes gives 49% of it, or 0.20 W/(m K), which is left out of the shares of the heat above. Our own correction for the longest sound waves, which phono3py's mesh samples poorly, gives 8% of the conductivity. In grains of 100 nm, whose walls scatter every phonon, it is 0.37 W/(m K), or 90% as much. That includes 0.20 W/(m K) of tunnelling, which was calculated again with the walls' scattering added to the modes' widths. Of the heat in those grains, tunnelling aside, half is carried below 33 cm⁻¹ and nine tenths below 103, and the lowest three branches carry 63%. With tunnelling, the conductivity within such a grain is 0.36 W/(m K) along a, 0.37 along b and 0.36 along c. Tunnelling isn't calculated again for the mean values without four-phonon scattering and with one isotope of each element, but is held at 0.20 W/(m K).", "By the fitted force constants, the lowest optical mode at Γ is 51 cm⁻¹, with 88% of its kinetic energy on Se (84% on Se1) and 12% on Ba; and the lowest mode of the waves that double the cell, at q = (0, 0, 1/2), is 11 cm⁻¹, moving the atoms mostly along a, with 59% of its kinetic energy on Se (37% on Se1 and 22% on Se2) and 41% on Ba. Under 40 cm⁻¹ the fit can be off by tens of cm⁻¹, and can hide a weak instability. A mode can be low because its atoms are heavy, so these shares needn't show which atom is held most loosely.", "At 600 K its phonons are strongly damped. Heat then also shifts their frequencies, which is left out, and can change the value by a third or more.", "A separate calculation of its harmonic spectrum, by frozen waves, found no imaginary mode at its own wavevectors.", "The remaining notes are on the crystal's structure and ground state.", "The crystal's relaxation began in space group P-1 with 5 atoms in the primitive cell, and ended within 0.03 Å of the higher symmetry of space group C2/m."]}, "run_times": {"this_property": ["Drawing of randomly displaced supercells: 2 s on 4 vCPUs (AMD EPYC).", "r²SCAN+rVV10 single point, 222 runs: from 9 s (30 atoms, 2×2×2 k-mesh) to 30 s (30 atoms, 30 k-points) on 16 vCPUs (AMD EPYC), summing to 55 min.", "r²SCAN DFPT permittivity and Born charges with their ground state (5 atoms, 90 k-points, 7×7×7 k-mesh for the density and further k-points of its own for the field's response): 61 s on 16 vCPUs (AMD EPYC).", "phono3py and FourPhonon, phonon Boltzmann transport with three-phonon scattering and randomly sampled four-phonon processes, after a fit of force constants to given forces (5 atoms, 2,574 three-phonon q-points): 5.7 min on 16 vCPUs (AMD EPYC).", "Together these used 16 vCPU-hours."]}}